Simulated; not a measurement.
{"formula": "Co8Rh", "space_group": "I4/mmm", "property": "relaxed structure and formation energy", "method": {"name": "r²SCAN", "program": "dft", "known_error": "On magnetic metals in our tests, it missed measured formation enthalpies by 0.08 eV per atom and volumes by 2% on average. Its competing phases and elements may have used any of our builds. Put on one zero, their energies agreed within 0.13 meV per atom in nine of ten, but about one magnetic run in fifty ended in another state."}, "notes": ["A learned potential took the relaxation's first steps, and DFT finished it. No distortion of lower symmetry was looked for, except any that an order of spins or orbitals brings, so the crystal may be unstable against one.", "The hull is built from a list of measured and predicted phases of these elements, in the same method. Most of those were relaxed by a learned potential and then loosely by DFT, which in a few left the potential's cell as it was.", "In our tests the cohesive energies of 22 transition metals missed by 0.4 eV per atom on average, and a compound carries its elements' errors in proportion.", "The states at the Fermi level are averaged over about 0.1 eV.", "A label such as Co1 counts that element's sites, in the structure's order.", "The formation energy is relative to ferromagnetic fcc Co (lower in r²SCAN than its usual form) and fcc Rh.", "Our list of phases has no other structure of this formula, so none was compared.", "r²SCAN puts the magnetic metals Cr, Fe and Co too low in energy beside many of their compounds, so one that has been made can seem unstable, most of all where that element is among its competing phases. In our tests, the formation energies of CoSb, Co₂P, Zr₂Co, HfCo₂, FeGe, FeSi and Cr₃Si lay about 0.1 to 0.2 eV per atom above measured ones, but those of Pt's alloys with Cr or Fe (CrPt₃, FePt, FePt₃ and Fe₃Pt) lay about as far below.", "The calculation leaves out spin–orbit coupling, which is strong on Rh, and can change or remove the moments, and with them the order and any gap.", "r²SCAN can give a metal moments that are too large, or that the real one lacks, and can choose the wrong order."], "values": {"formation_energy_eV_per_atom": 0.009, "energy_above_hull_meV_per_atom": 16, "cohesive_energy_eV_per_atom": 4.8, "band_gap_eV": 0.0, "states_at_fermi_level_per_eV_per_atom": 0.72, "unenhanced_sommerfeld_coefficient_mJ_per_K2_per_mol_of_atoms": 1.69, "density_g_per_cm3": 9.39, "volume_Å3_per_atom": 11.28, "magnetic_order": "ferromagnetic", "kind_of_order_is_decided_in_this_method": true, "net_moment_μB_per_formula_unit": 15.92, "dimensions_of_bonding": 3, "is_polar": false, "nearest_neighbours_Å": {"Co–Co": 2.46, "Co–Rh": 2.54}, "neighbours": {"Co1": "10 Co at 2.46 to 2.58 Å and 2 Rh at 2.54 Å [cuboctahedron]", "Co2": "11 Co at 2.47 to 2.53 Å and 1 Rh at 2.55 Å [cuboctahedron]", "Rh": "12 Co (8 at 2.54 and 4 at 2.55 Å) [cuboctahedron]"}, "shortest_distances_of_other_pairs_Å": {"Rh–Rh": 3.55}, "lowest_mixture_of_other_formulas": [{"formula": "Co", "share_of_atoms": 0.759}, {"formula": "Co7Rh6", "space_group": "R-3m", "share_of_atoms": 0.241, "formation_energy_eV_per_atom": -0.029, "structure_is_from": "our own calculations"}], "energy_above_that_mixture_meV_per_atom": 16}, "structure": {"cell": {"a": 7.568, "c": 3.547}, "sites": [["Co", "8h", 0.3298, 0.3298, 0], ["Co", "8i", 0.3368, 0, 0], ["Rh", "2a", 0, 0, 0]], "relaxed_in": "r²SCAN", "before_relaxation": {"source": "a calculated one from the Alexandria database", "space_group": "I4/mmm", "cell": {"a": 7.588, "c": 3.567}, "sites": [["Co", "8h", 0.3281, 0.3281, 0], ["Co", "8i", 0.3381, 0, 0], ["Rh", "2a", 0, 0, 0]]}}, "notes_on_the_results": {"notes": ["The relaxed crystal is itself among the listed phases, one from Alexandria."]}, "run_times": {"relaxation_and_ground_state": ["The learned potential PET-OMat, first guess at the structure, which DFT may not use (9 atoms): 5 s on 4 vCPUs (AMD EPYC).", "r²SCAN single point, 13 runs: from 6 s (9 atoms, 81 k-points, spin-polarised) to 36 s (9 atoms, 1,029 k-points, spin-polarised) on 4 vCPUs (Intel Xeon), summing to 3.6 min.", "r²SCAN single point, 5 runs (spin-polarised): from 11 s (18 atoms, 160 k-points, light settings) to 56 s (36 atoms, 250 k-points) on 16 vCPUs (Intel Xeon), summing to 2.3 min.", "r²SCAN relaxation, 6 runs (spin-polarised): from 14 s (9 atoms, 375 k-points, 6 steps) to 47 s (36 atoms, 96 k-points, 7 steps) on 16 vCPUs (Intel Xeon), summing to 2.5 min.", "r²SCAN single point with band energies (9 atoms, 1,029 k-points, bands at 229 k-points, spin-polarised): 29 s on 16 vCPUs (Intel Xeon).", "Together these used 1.7 vCPU-hours."]}}